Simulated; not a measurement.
{"formula": "Na2TlBiBr6", "space_group": "R3", "property": "band gap", "method": {"name": "HSE06, without phonons or spin–orbit coupling, but for the values that name the coupling", "program": "dft", "known_error": "In our tests on ten halides of Tl or Pb, HSE06 without spin–orbit coupling missed the measured gap by 0.3 eV on average, either way."}, "notes": ["HSE06's band edges were sought on its k-mesh, at points where the ground state's bands lie at or near their edges, and where its own levels pointed to a narrower gap. So a place that symmetry doesn't fix is usually taken from those bands, and is only rough.", "The change that spin–orbit coupling makes to the gap is from HSE06 made self-consistent with it.", "In our tests on five halides of Tl or Pb, HSE06's gap with the coupling was 0.4 to 1.0 eV narrower than the measured one.", "Coordinates of k are in the reciprocal axes of the conventional cell."], "values": {"band_gap_eV": 3.68, "gap_type": "indirect", "valence_top_at": "Γ", "conduction_bottom_at": "near k = (0, 0.32, 0.43)", "least_direct_gap_eV": 3.77, "least_direct_gap_at": "near k = (0.07, −0.02, 0.08)", "band_gap_with_spin_orbit_eV": 2.54, "gap_type_with_spin_orbit": "indirect, but nearly direct", "least_direct_gap_with_spin_orbit_eV": 2.55}, "structure": {"cell": {"a": 7.489, "c": 20.328}, "sites": [["Na", "3a", 0, 0, 0], ["Na", "3a", 0, 0, 0.4824], ["Tl", "3a", 0, 0, 0.1952], ["Bi", "3a", 0, 0, 0.6749], ["Br", "9b", -0.0043, 0.3393, 0.4148], ["Br", "9b", 0.0152, 0.6076, 0.2518]], "relaxed_in": "r²SCAN+rVV10", "starting_structure": "a calculated one from the Alexandria database"}, "ground_state": {"method": "r²SCAN+rVV10", "program": "dft", "energy_above_hull_meV_per_atom": 33, "band_gap_eV": 3.27, "band_gap_with_spin_orbit_eV": 2.16, "magnetic_order": "none"}, "run_times": {"this_property": ["HSE06 single point with band energies, 2 runs (10 atoms, 16 k-points, bands at 4 k-points): 17 to 23 s each on 16 vCPUs (AMD EPYC).", "HSE06+SOC single point with band energies (10 atoms, 16 k-points, bands at 4 k-points): 3.3 min on 16 vCPUs (AMD EPYC).", "Together these used 63 vCPU-minutes."]}}